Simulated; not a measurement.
{"material": "amorphous SiO₂/largely crystalline HfO₂ with an oxide layer of 50% Ce and 50% Dy", "family": "dipole layers between amorphous silica and largely crystalline hafnia", "design": {"dopant": "Ce", "codopant": "Dy", "share": 50}, "added_cations_1e14_per_cm2": {"Ce": 3.63, "Dy": 3.63}, "method": "Learned potentials made this structure. NEP89 quenched the two films, and PET-MAD relaxed them, and then, with every mass set to 25 u, melted the middle of the stack at 5000 K, held it at 3200 K for 4.5 ps, cooled it to 1400 K in 9 ps and then to 100 K, and relaxed it. r²SCAN in our DFT code at 500 eV (PAW, Γ point, dipole correction) then relaxed it for up to 12 steps, towards 0.12 eV/Å. Atoms tagged 0 stayed where the potentials put them, and those tagged 2 moved as one body. The undoped stacks' and crystalline oxides' values were calculated beforehand in our DFT code, with the same PAW files. A threshold shift is the vacuum step of a blank, which is the same stack with a layer of HfO₂, less this stack's. The learned potential is poor for open 4f shells, so it melted Y in place of Dy, and only the DFT relaxation tells the two apart. There Dy is trivalent, with its 4f electrons held in the core, so their levels are left out of the gap.", "check_against_measurements": "This method missed its check: for six elements, differences between mean shifts were 0.32 V off, where 0.25 was allowed and predicting no change gives 0.44. That supports a large change's direction, and not its size. The other quantities are unchecked. No measured shift was compared for Ce. Measured with Dy alone, in other stacks: about −0.25 V from a 1 nm cap, of which an unknown share reached the interface (Van Elshocht et al., Journal of Vacuum Science and Technology B 27, 209, 2009).", "limits": "There is no silicon channel, gate metal or fixed charge, and the layer was put at the interface by hand. The potentials have no explicit long-range electrostatics. PET-MAD's energies favour large dipoles more than r²SCAN's do, so it probably exaggerates differences between layers. The slab's free faces can set its gap. The melt's height is fixed by an assumed volume for each oxide, which the added thickness mostly repeats.", "note": "This is one small glass. Its step scatters from glass to glass by 0.6 to 1.2 V, depending on the layer, so only the mean of many is a prediction. A state's shares are as our DFT code divides it among the atoms, and another division would give other shares.", "caution": "Some of these results are doubtful; see the notes after them.", "zero_of_the_shifts": "The blank only adds HfO₂ to HfO₂, which should shift nothing, yet its vacuum step lies 0.26 ± 0.05 V from that of the stack with no layer, for an unknown cause. So the zero of these shifts is unsure by about that much, and those from the blank were mostly more negative than the measured ones.", "threshold_shift_of_all_cells_V": {"mean": -0.493, "standard_error": 0.064, "cells": 121, "mean_from_the_stack_with_no_layer": -0.224}, "r2SCAN": {"vacuum_step_hafnia_less_silica_eV": -1.362, "slab_gap_eV": 1.271, "highest_filled_state_shares": {"Si": 0.0, "O": 0.69, "Hf": 0.0, "Ce": 0.27, "Dy": 0.03}, "lowest_empty_state_shares": {"Si": 0.0, "O": 0.04, "Hf": 0.0, "Ce": 0.96, "Dy": 0.0}, "threshold_shift_V": 0.511, "largest_force_left_eV_per_angstrom": 0.114, "dopants": {"Ce": {"effective_coordination_number": 4.23, "oxygen_bond_angstrom": 2.172, "share_of_its_oxygens_on_Si": 0.24, "share_of_its_oxygens_on_Hf": 0.59}, "Dy": {"effective_coordination_number": 5.54, "oxygen_bond_angstrom": 2.284, "share_of_its_oxygens_on_Si": 0.29, "share_of_its_oxygens_on_Hf": 0.52}}, "Si_O_Si_bridges": 44, "oxygens_on_one_Si": 8, "O_O_bonds": 0}, "structure_from_the_learned_potentials": {"cell_angstrom": [10.5, 10.5, 29.0], "elements": "Si O Si O O O O O O Si O O O O Si Si O Si O Si O O O O Si O Si Si O O Si O O Si Si Si O O O Si O Si O O O Si Si Si Si O O O O O O O O O O O Si Si O O Si O O Si O O O O O O O Hf Hf O O Hf O O O Hf O O Hf O Hf O O Hf O Hf O O Hf Hf O O Hf O O Hf O O O O Hf Hf Hf O O O O O Hf O Hf O O O O O O O O Hf Hf O O O Hf Hf Hf O O O O O O Hf Hf O O Ce Ce Dy Ce O Dy O O O O O O O Dy Ce O O O Dy O O", "tags": "0001010000110101000111100111100111110110010100100001100100011101111000111121211111212121212121111122121121212222111221222221121112212212122212221111111111111111111111", "positions_angstrom": [[9.522, 5.212, 6.252], [1.116, 10.161, 7.463], [8.882, 2.516, 6.246], [0.765, 0.622, 11.494], [2.77, 6.05, 5.42], [7.691, 3.377, 12.362], [8.828, 3.955, 5.469], [6.67, 3.954, 8.819], [2.35, 8.626, 5.538], [1.227, 9.735, 5.873], [1.622, 5.128, 12.875], [9.212, 5.44, 12.499], [7.623, 1.512, 5.979], [4.503, 8.15, 10.053], [9.323, 7.994, 6.192], [3.46, 4.459, 8.973], [2.025, 3.406, 5.158], [4.542, 7.228, 8.703], [2.175, 1.933, 7.208], [2.298, 0.158, 11.081], [8.872, 1.204, 10.31], [0.596, 1.818, 9.197], [3.261, 1.022, 12.052], [5.944, 7.46, 7.884], [6.15, 8.318, 6.504], [2.373, 9.057, 11.248], [7.976, 8.242, 11.294], [9.907, 7.807, 9.326], [2.681, 0.437, 9.524], [8.635, 5.38, 7.62], [1.447, 2.0, 5.751], [7.396, 9.565, 10.486], [6.217, 2.023, 10.685], [6.744, 2.042, 12.23], [9.008, 4.093, 11.659], [10.373, 1.719, 10.634], [1.71, 0.561, 5.03], [4.252, 3.091, 9.284], [4.406, 10.379, 14.796], [3.375, 7.465, 5.988], [9.518, 6.581, 5.41], [3.775, 2.312, 12.917], [7.717, 8.217, 6.085], [4.466, 5.701, 9.204], [3.365, 7.484, 7.614], [2.111, 4.739, 6.134], [2.661, 4.959, 11.658], [8.258, 4.146, 8.595], [6.875, 0.624, 7.145], [3.033, 4.495, 7.429], [9.944, 7.774, 7.698], [1.382, 3.263, 19.46], [10.245, 3.001, 11.603], [5.924, 9.937, 6.597], [8.842, 2.826, 7.844], [9.869, 9.44, 9.588], [4.935, 7.755, 5.533], [0.576, 4.932, 6.632], [10.242, 9.147, 5.504], [0.566, 7.097, 10.141], [8.507, 10.309, 9.555], [5.799, 2.655, 9.26], [5.98, 1.523, 8.137], [8.489, 7.296, 10.059], [3.664, 8.056, 11.452], [8.842, 4.368, 10.068], [9.272, 8.614, 12.238], [1.67, 0.915, 8.361], [10.326, 1.927, 5.874], [8.086, 10.448, 7.99], [2.288, 4.574, 10.111], [3.212, 6.515, 11.616], [2.918, 2.549, 14.269], [4.964, 2.322, 16.425], [1.455, 4.62, 23.965], [10.256, 2.006, 19.675], [8.461, 6.065, 22.435], [1.118, 8.578, 13.7], [1.435, 0.856, 20.297], [10.352, 7.183, 19.587], [1.528, 10.358, 15.609], [0.174, 5.856, 18.202], [6.704, 2.229, 21.959], [7.294, 3.235, 20.104], [1.449, 2.176, 23.902], [5.357, 5.245, 13.712], [3.204, 3.472, 23.541], [1.986, 4.158, 16.513], [6.705, 3.479, 23.546], [1.592, 6.172, 20.306], [4.958, 9.87, 23.962], [3.097, 1.978, 19.784], [10.202, 7.472, 21.944], [3.407, 7.647, 19.912], [5.05, 8.795, 19.703], [1.605, 8.606, 19.558], [5.35, 3.763, 17.741], [4.558, 0.436, 16.714], [6.708, 10.199, 22.148], [8.461, 9.877, 23.96], [6.513, 10.457, 19.457], [3.208, 4.943, 22.15], [7.483, 0.717, 12.802], [6.655, 7.066, 19.728], [10.205, 10.198, 22.138], [3.269, 6.546, 18.198], [3.203, 2.222, 21.954], [10.226, 1.642, 14.467], [4.959, 0.813, 22.44], [10.208, 8.726, 23.528], [1.456, 0.81, 22.427], [10.197, 2.226, 21.948], [3.038, 0.967, 17.998], [3.792, 3.687, 18.91], [8.533, 6.409, 20.28], [8.457, 2.184, 23.911], [4.959, 6.061, 22.438], [6.461, 2.18, 18.698], [3.21, 8.724, 23.532], [6.719, 7.477, 21.953], [3.212, 7.47, 21.949], [3.21, 10.195, 22.141], [4.952, 4.622, 23.97], [9.105, 3.58, 19.631], [7.662, 8.836, 19.319], [1.458, 7.429, 23.897], [4.843, 0.948, 20.339], [2.836, 8.934, 14.672], [4.587, 7.191, 16.703], [8.468, 7.433, 23.91], [6.708, 4.95, 22.156], [9.995, 8.512, 17.965], [8.456, 0.817, 22.433], [1.458, 6.056, 22.431], [1.883, 4.936, 18.402], [4.951, 2.179, 23.915], [8.305, 1.047, 20.259], [4.964, 7.43, 23.908], [8.458, 4.627, 23.966], [10.207, 4.943, 22.146], [4.883, 6.28, 20.416], [6.714, 8.727, 23.538], [10.204, 3.473, 23.537], [1.459, 9.87, 23.952], [4.197, 8.624, 12.88], [1.235, 9.842, 17.866], [9.922, 10.292, 13.82], [3.321, 4.82, 14.728], [6.242, 9.536, 13.769], [8.335, 6.653, 15.434], [0.374, 6.986, 12.288], [8.209, 9.623, 14.993], [6.241, 10.222, 17.475], [0.114, 1.276, 17.805], [3.672, 3.766, 12.139], [4.885, 5.187, 16.374], [6.328, 7.146, 17.749], [6.553, 4.778, 19.092], [7.919, 8.42, 16.862], [7.109, 5.938, 14.099], [6.869, 7.748, 12.368], [3.462, 8.999, 16.813], [3.185, 7.009, 15.138], [1.287, 2.114, 15.847], [5.378, 2.113, 13.139], [5.932, 7.992, 15.251]]}, "structure_after_r2SCAN": {"cell_angstrom": [10.5, 10.5, 29.0], "elements": "Si O Si O O O O O O Si O O O O Si Si O Si O Si O O O O Si O Si Si O O Si O O Si Si Si O O O Si O Si O O O Si Si Si Si O O O O O O O O O O O Si Si O O Si O O Si O O O O O O O Hf Hf O O Hf O O O Hf O O Hf O Hf O O Hf O Hf O O Hf Hf O O Hf O O Hf O O O O Hf Hf Hf O O O O O Hf O Hf O O O O O O O O Hf Hf O O O Hf Hf Hf O O O O O O Hf Hf O O Ce Ce Dy Ce O Dy O O O O O O O Dy Ce O O O Dy O O", "tags": "0001010000110101000111100111100111110110010100100001100100011101111000111121211111212121212121111122121121212222111221222221121112212212122212221111111111111111111111", "positions_angstrom": [[9.522, 5.212, 6.252], [1.116, 10.161, 7.463], [8.882, 2.516, 6.246], [0.831, 0.607, 11.48], [2.77, 6.05, 5.42], [7.735, 3.371, 12.349], [8.828, 3.955, 5.469], [6.67, 3.954, 8.819], [2.35, 8.626, 5.538], [1.227, 9.735, 5.873], [1.635, 5.072, 12.828], [9.256, 5.423, 12.448], [7.623, 1.512, 5.979], [4.528, 8.159, 10.035], [9.323, 7.994, 6.192], [3.47, 4.454, 8.962], [2.025, 3.406, 5.158], [4.542, 7.228, 8.703], [2.175, 1.933, 7.208], [2.352, 0.13, 11.037], [8.909, 1.177, 10.327], [0.616, 1.823, 9.203], [3.368, 0.961, 11.976], [5.944, 7.46, 7.884], [6.15, 8.318, 6.504], [2.398, 9.035, 11.216], [8.027, 8.194, 11.244], [9.96, 7.805, 9.31], [2.712, 0.423, 9.484], [8.635, 5.38, 7.62], [1.447, 2.0, 5.751], [7.437, 9.531, 10.472], [6.262, 2.013, 10.656], [6.787, 2.038, 12.196], [9.055, 4.062, 11.634], [10.409, 1.697, 10.641], [1.71, 0.561, 5.03], [4.259, 3.086, 9.28], [4.531, 10.315, 14.665], [3.375, 7.465, 5.988], [9.518, 6.581, 5.41], [3.834, 2.264, 12.841], [7.717, 8.217, 6.085], [4.466, 5.702, 9.208], [3.365, 7.484, 7.614], [2.111, 4.739, 6.134], [2.669, 4.917, 11.614], [8.258, 4.146, 8.595], [6.875, 0.624, 7.145], [3.033, 4.495, 7.429], [9.944, 7.774, 7.698], [1.549, 3.088, 19.279], [10.287, 2.977, 11.608], [5.924, 9.937, 6.597], [8.842, 2.826, 7.844], [9.904, 9.438, 9.581], [4.935, 7.755, 5.533], [0.576, 4.932, 6.632], [10.242, 9.147, 5.504], [0.632, 7.102, 10.103], [8.537, 10.298, 9.545], [5.804, 2.656, 9.252], [5.98, 1.523, 8.137], [8.548, 7.263, 10.015], [3.675, 8.019, 11.411], [8.876, 4.338, 10.053], [9.299, 8.558, 12.22], [1.67, 0.915, 8.361], [10.326, 1.927, 5.874], [8.086, 10.448, 7.99], [2.277, 4.546, 10.075], [3.194, 6.488, 11.573], [2.983, 2.448, 14.192], [5.19, 2.206, 16.223], [1.629, 4.4, 23.739], [10.421, 1.835, 19.492], [8.634, 5.845, 22.209], [1.216, 8.494, 13.619], [1.617, 0.655, 20.061], [10.519, 7.013, 19.375], [1.623, 10.243, 15.477], [0.35, 5.706, 17.993], [6.877, 2.01, 21.733], [7.47, 3.072, 19.895], [1.622, 1.957, 23.677], [5.389, 5.178, 13.609], [3.378, 3.253, 23.316], [2.155, 4.027, 16.386], [6.879, 3.26, 23.32], [1.759, 5.977, 20.102], [5.132, 9.651, 23.736], [3.259, 1.825, 19.571], [10.376, 7.252, 21.718], [3.593, 7.492, 19.72], [5.212, 8.632, 19.512], [1.76, 8.42, 19.39], [5.524, 3.64, 17.544], [4.727, 0.349, 16.568], [6.882, 9.98, 21.923], [8.635, 9.657, 23.734], [6.688, 10.27, 19.268], [3.382, 4.724, 21.924], [7.518, 0.709, 12.758], [6.832, 6.849, 19.517], [10.378, 9.979, 21.912], [3.405, 6.419, 18.006], [3.377, 2.002, 21.728], [10.338, 1.556, 14.402], [5.132, 0.594, 22.214], [10.382, 8.506, 23.302], [1.63, 0.591, 22.201], [10.37, 2.006, 21.722], [3.136, 0.915, 17.731], [3.982, 3.535, 18.73], [8.71, 6.209, 20.061], [8.63, 1.964, 23.685], [5.132, 5.842, 22.212], [6.611, 2.025, 18.518], [3.383, 8.505, 23.306], [6.892, 7.258, 21.727], [3.385, 7.251, 21.723], [3.384, 9.976, 21.915], [5.126, 4.403, 23.744], [9.268, 3.396, 19.381], [7.826, 8.642, 19.125], [1.631, 7.209, 23.672], [4.991, 0.755, 20.101], [2.969, 8.834, 14.558], [4.725, 7.078, 16.538], [8.641, 7.214, 23.684], [6.881, 4.73, 21.93], [10.162, 8.377, 17.781], [8.63, 0.598, 22.207], [1.631, 5.837, 22.205], [2.058, 4.792, 18.257], [5.125, 1.96, 23.69], [8.496, 0.854, 20.046], [5.137, 7.21, 23.682], [8.631, 4.408, 23.741], [10.38, 4.724, 21.92], [5.044, 6.084, 20.187], [6.887, 8.507, 23.312], [10.377, 3.254, 23.312], [1.633, 9.651, 23.727], [4.265, 8.573, 12.809], [1.401, 9.687, 17.716], [10.085, 10.192, 13.785], [3.414, 4.734, 14.607], [6.38, 9.478, 13.66], [8.413, 6.544, 15.344], [0.43, 6.931, 12.24], [8.318, 9.562, 14.872], [6.396, 10.064, 17.29], [0.242, 1.097, 17.631], [3.681, 3.72, 12.08], [5.0, 5.078, 16.232], [6.457, 7.006, 17.561], [6.755, 4.626, 18.88], [8.061, 8.268, 16.691], [7.183, 5.874, 13.929], [6.893, 7.669, 12.267], [3.607, 8.906, 16.671], [3.29, 6.919, 15.003], [1.421, 2.004, 15.787], [5.43, 2.126, 13.096], [6.039, 7.918, 15.089]]}, "notes_on_the_results": {"known_limit": "Where our DFT code holds a lanthanide's 4f shell in the core, it uses pslibrary's PAW files with an added f projector. That projector was set by agreement with VASP, so a repeat in VASP isn't wholly independent. "}, "run_times": ["melt and quench of 2 cells with the learned potential PET-MAD, 64 runs (166 atoms): 2,069 to 6,482 s each on 4 vCPUs (AMD EPYC, Intel Xeon).", "r²SCAN relaxation in our DFT code, 128 runs (166 atoms): 449 to 12,205 s each on 16 vCPUs (AMD EPYC, Intel Xeon).", "HSE06 single point in our DFT code, 3 runs (166 atoms): 586 to 864 s each on 16 vCPUs (AMD EPYC, Intel Xeon)."]}